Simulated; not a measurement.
{"formula": "CaPuTiO6", "space_group": "P-31c", "property": "refractive index and optical absorption", "method": {"name": "r²SCAN by independent particles, moved to HSE06's gap, without excitons, local fields, phonons or spin–orbit coupling", "program": "dft", "known_error": "In our test on PbTe, whose gap spin–orbit coupling nearly closes, this method falsely made it a solar cell of 28% efficiency."}, "notes": ["Spin–orbit coupling, which is left out, splits a partly filled f shell, and may change the gap and this spectrum markedly.", "The onsets share the error of HSE06's gap. We have no test on such magnets, and in our tests on four magnetic dioxides of actinides HSE06 missed the measured gap by 0.3 eV on average.", "The remaining notes are on the crystal's structure and ground state.", "A partly filled 5f shell has several states in r²SCAN, and a calculation can end in one that is up to 0.1 eV per atom above the lowest, with another gap and another ranking of the magnetic orders.", "r²SCAN puts the filled 5f levels of plutonium too high and the empty ones too low, so the real gap may be much wider than r²SCAN's, as it was by 1.5 to 2 eV in our tests of three dioxides.", "The ground state's two gaps alone don't show whether spin–orbit coupling has inverted the bands.", "With spin–orbit coupling a gap in r²SCAN is usually too narrow, unless the bands are inverted, so it needn't be nearer the real one than the gap without.", "r²SCAN can choose the wrong magnetic order, or give one to a crystal that really has none."], "caution": "Some of these results are doubtful; see the notes after them.", "values": {"refractive_index_at_long_wavelengths": 2.18, "electronic_permittivity": 4.76, "refractive_index_at_589_nm": 2.29, "refractive_index_at_589_nm_by_polarisation": {"across c": 2.42, "along c": 2.01}, "birefringence_at_long_wavelengths": 0.333, "birefringence_at_589_nm": 0.417, "abbe_number": null, "onset_of_direct_absorption_at_1_per_μm_eV": 2.57, "onset_above_band_gap_eV": 0.08, "onset_of_direct_absorption_at_10_per_μm_eV": 3.09, "direct_absorption_at_589_nm_per_μm": 0, "efficiency_of_an_ideal_solar_cell_0.5_μm_thick_by_direct_absorption_percent": 7.7}, "structure": {"cell": {"a": 5.361, "c": 9.793}, "sites": [["Ca", "2b", 0, 0, 0], ["Pu", "2c", "1/3", "2/3", 0.25], ["Ti", "2d", "2/3", "1/3", 0.25], ["O", "12i", 0.0122, 0.3722, 0.6413]], "relaxed_in": "r²SCAN", "starting_structure": "a calculated one from the Alexandria database"}, "ground_state": {"method": "r²SCAN", "program": "dft", "energy_above_hull_meV_per_atom": 90, "magnetic_order": "ferromagnetic", "kind_of_order_is_decided_in_this_method": false}, "notes_on_the_results": {"notes": ["Spin–orbit coupling takes much of r²SCAN's gap, so this spectrum, which lacks it, may be far from the real one.", "Every transition is moved up by 1.81 eV, which makes the least direct gap 2.57 eV, as in HSE06. The band gap in HSE06 is 2.49 eV, and without phonons nothing is absorbed between the two.", "The transition across r²SCAN's least direct gap, at M, is weak: its Kane energy 2|p|²/m is 0.02 eV, as a mean over polarisations (0.03 across c and 0.00 along c). The first transition at that point whose mean Kane energy is 1 eV or more lies 2.91 eV higher.", "The polarisations' onsets lie close together: their spread, from where one reaches 1 per μm to where all do, is 0.07 eV.", "Up to 10 eV, the mean ε₂, smoothed by 0.1 eV, has 5 peaks, of which the lowest in energy and the most prominent are 0.70 at 2.7 eV, 1.2 at 3.1 eV, 5.4 at 5.5 eV and 5.7 at 6.6 eV.", "The mean index rises by 0.1957 from 656 to 486 nm, for an Abbe number of 6.6, which doesn't count, since the crystal absorbs at or near those wavelengths.", "Sunlight (AM1.5G) offers 6.3 mA/cm² above the band gap of 2.49 eV, of which a film 500 nm thick on a mirror, with no reflection at its front, absorbs 3.8 by direct transitions. With only the radiative loss of a perfect absorber with that gap, a film's efficiency would be 7.7%. That is as uncertain as the absorption near the edge.", "The shift exceeds the gap that it corrects, so the strength of the absorption near the edge is uncertain. Where that absorption is strong, the index is uncertain too, even at long wavelengths. In a magnet one shift for all transitions is crude, and those within an ion's own shell, which colour many such crystals, are missing. With Pu, spin–orbit coupling could lower the edge by anything from almost nothing to about 1.2 eV, and no value from this spectrum is corrected for that. If p, d or f levels of Pu form a band edge, spin–orbit coupling mixes them, which can brighten a weak or forbidden transition, though not one that parity forbids. r²SCAN misplaces the f levels of Pu, so the transitions from or to them are unreliable.", "The remaining notes are on the crystal's structure and ground state.", "The ground state's moments on plutonium are the spins alone, without the orbital moments that spin–orbit coupling brings. The real moments on plutonium, and their order, may be quite different, or they may vanish.", "The magnetic order is undecided, since the lowest states are too close to rank with confidence.", "The gap depends on the order: in r²SCAN and on the same k-points, another state, with opposed spins and no net moment, has a gap that is 0.05 eV wider."]}, "run_times": {"this_property": ["HSE06 single point with band energies, 2 runs (18 atoms, 48 k-points, bands at 3 k-points, spin-polarised): 5.9 to 6.7 min each on 16 vCPUs (Intel Xeon).", "PBEsol+U single point, 2 runs (18 atoms, 12 k-points, spin-polarised): 17 to 24 s each on 4 vCPUs (Intel Xeon).", "PBEsol+U search for the lowest filling of the orbitals (18 atoms, 12 k-points, spin-polarised, light settings): 3.5 min on 4 vCPUs (Intel Xeon).", "r²SCAN single point with independent-particle optics, 2 runs (18 atoms, 196 k-points, spin-polarised): 52 s (1 k-point for the optics, 68 empty bands) and 9.9 min (98 empty bands, k·p interpolation between the k-points) on 16 vCPUs (Intel Xeon).", "Together these used 6.5 vCPU-hours."]}}